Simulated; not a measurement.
{"material": "V₂C on InAlAs₂(001)", "family": "metallic compounds on III–V and II–VI semiconductors", "design": {"semiconductor": "InAlAs2", "face": "(001)", "contact": "V2C"}, "name": "V₂C on InAlAs₂(001)", "semiconductor": "InAlAs2", "semiconductor_face": "(001)", "contact": "V2C", "contact_structure": "relaxed from COD 1533881", "contact_space_group": "Pbcn", "spin": "none, so any magnetic order is left out", "terminating_element": null, "segregated_element": null, "method": "Periodic cells of alternating semiconductor and contact, each with two interfaces and its own orientation of the contact, which takes the strain. The learned potential PET-MAD chose each cell's endings and arrangement. Our DFT code then relaxed all but the semiconductor's middle in r²SCAN (PAW, 480 eV). A barrier joins r²SCAN's Fermi level to the bulk's HSE06 band edges through the electrostatic potential in that middle, with spin–orbit coupling in the valence edge. It and the interface energy are means of the cell's two interfaces. The interface energy is against the bulk semiconductor and the strained contact, whose strain energy is the learned potential's, at the chemical potentials given, which are in the middle of any range that is left free, and against the pure element for any added atoms. That with no reservoir has each cell at the potentials that favour it least, of those that the two crystals allow with the difference between the two mixed elements held as given. A relaxation has settled once its forces are under 0.12 eV/Å and the next step promises under 0.03 eV, or once they are under 0.35 eV/Å and two steps have gained under 0.03 eV.", "check_against_measurements": {"summary": "This method failed its comparison with measurements on such contacts. Against 47 published barriers of cleanly laid contacts on III–V crystals, nearly all pure metals and two on an antimony-covered face, it was 0.30 eV off (root mean square), and 0.19 eV too low on average. The difference between two contacts on one crystal was 0.22 eV off, which is worse than the 0.17 eV of predicting none, though the difference between two semiconductors under one metal did beat that. These compounds, the ordered alloys and interface energies are unchecked. So these values are this method's, and aren't known to be a real contact's.", "properties": {}}, "notes": ["arsenic's chemical potential is against its layers as r²SCAN relaxed them, which lie much further apart than in grey arsenic", "every interface is clean and at 0 K; the search lets the outer 3 to 4 Å of each crystal mix, which for a reactive metal can take up most or all of the contact, as that may be only 11 Å thick", "the search is short and can miss the lowest arrangement, and the barriers have no image lowering or band bending", "the k-mesh is shifted to leave out the zone's centre, so states at a band's very edge aren't sampled; a negative barrier means that the Fermi level lies in the band, and its size is rough", "VASP supplied the band edges' small steps from the k-mesh to the true extrema, and the spin–orbit shift", "the two mixed elements' chemical potentials differ as the energies of formation of InAs and AlAs do, or as nearly as the contact allows", "InAlAs₂ is an ordered crystal, which stands for the alloy with equal parts"], "caution": "Some of these results are doubtful; see the notes after them.", "electron_barrier_eV": 0.45, "hole_barrier_eV": 0.91, "hse06_band_gap_eV": 1.36, "interface_energy_J_per_m2": 1.28, "interface_energy_with_no_reservoir_J_per_m2": 1.97, "values_are": "means over the cells", "cells_without_a_result": 0, "barrier_standard_error_eV": 0.12, "barrier_standard_error_is": "from these cells' scatter", "chemical_potentials_against_the_elements_eV": {"In": -0.37, "Al": -0.85, "As": -0.37, "V": -0.45, "C": -0.9}, "cells": [{"contact_face": "(001)", "contact_strains_percent": [2.4, -2.3], "area_angstrom2": 103.6, "formula": "C40Al25As56In24V96", "electron_barrier_eV": 0.32, "hole_barrier_eV": 1.04, "interface_energy_J_per_m2": 1.52, "k_mesh": [4, 2, 1], "largest_force_eV_per_angstrom": 0.119, "relaxation_settled": true, "thickest_mixed_layer_angstrom": 0.0, "contact_atoms": 136, "contact_atoms_over_3.6_angstrom_from_the_semiconductors": 93, "structure_from_the_learned_potential": {"lattice_angstrom": [[4.156, 4.156, 0.0], [-12.467, 12.467, 0.0], [2.608, 1.511, 40.082]], "species": ["V", "V", "V", "V", "V", "V", "V", "V", "V", "V", "V", "V", "V", "V", "V", "V", "C", "C", "C", "C", "C", "C", "C", "C", "V", "V", "V", "V", "V", "V", "V", "V", "V", "V", "V", "V", "V", "V", "V", "V", "As", "As", "As", "As", "As", "As", "As", "In", "In", "In", "In", "In", "In", "As", "As", "As", "As", "As", "As", "Al", "Al", "Al", "Al", "Al", "Al", "As", "As", "As", "As", "As", "As", "In", "In", "In", "In", "In", "In", "As", "As", "As", "As", "As", "As", "Al", "Al", "Al", "Al", "Al", "Al", "As", "As", "As", "As", "As", "As", "In", "In", "In", "In", "In", "In", "As", "As", "As", "As", "As", "As", "Al", "Al", "Al", "Al", "Al", "Al", "As", "As", "As", "As", "As", "As", "In", "In", "In", "In", "In", "In", "As", "As", "As", "As", "As", "As", "Al", "Al", "Al", "Al", "Al", "Al", "Al", "As", "As", "As", "As", "As", "As", "As", "V", "V", "V", "V", "V", "V", "V", "V", "V", "V", "V", "V", "V", "V", "V", "V", "C", "C", "C", "C", "C", "C", "C", "C", "V", "V", "V", "V", "V", "V", "V", "V", "V", "V", "V", "V", "V", "V", "V", "V", "C", "C", "C", "C", "C", "C", "C", "C", "V", "V", "V", "V", "V", "V", "V", "V", "V", "V", "V", "V", "V", "V", "V", "V", "C", "C", "C", "C", "C", "C", "C", "C", "V", "V", "V", "V", "V", "V", "V", "V", "V", "V", "V", "V", "V", "V", "V", "V", "C", "C", "C", "C", "C", "C", "C", "C"], "cartesian_positions_angstrom": [[-5.203, 13.474, -16.72], [-7.32, 11.421, -16.714], [-1.08, 5.184, -16.679], [1.024, 7.225, -16.677], [-8.307, 16.585, -16.64], [-4.214, 8.299, -16.645], [-2.087, 10.334, -16.624], [2.036, 2.081, -16.62], [-7.785, 14.123, -15.947], [-4.654, 10.955, -15.927], [-0.437, 2.597, -15.907], [-1.57, 7.877, -15.896], [-9.795, 11.98, -15.9], [-6.691, 8.844, -15.901], [-3.591, 5.759, -15.887], [1.617, 4.728, -15.867], [-0.217, 4.414, -15.069], [-3.919, 3.919, -15.068], [-10.135, 10.175, -15.082], [-6.485, 10.631, -15.064], [-7.044, 7.046, -14.981], [-0.728, 0.786, -14.964], [-3.404, 7.553, -14.968], [-9.568, 13.752, -14.972], [-6.251, 12.48, -14.399], [-8.32, 10.395, -14.279], [-2.073, 4.155, -14.239], [-0.005, 6.238, -14.182], [-3.278, 9.379, -14.134], [-9.2, 15.572, -14.14], [-5.253, 7.26, -14.099], [-11.367, 13.518, -14.079], [-3.883, 12.107, -13.516], [-8.541, 12.877, -13.51], [0.549, 3.52, -13.495], [-4.678, 4.81, -13.494], [-1.594, 1.678, -13.439], [-2.534, 6.674, -13.444], [-6.839, 15.05, -13.462], [-5.63, 9.946, -13.427], [-0.926, 5.016, -12.189], [-3.224, 3.31, -12.189], [-6.168, 12.49, -12.019], [-2.397, 8.661, -11.918], [2.421, 3.832, -11.913], [-6.284, 8.106, -11.869], [-10.284, 12.66, -11.848], [-6.198, 10.359, -10.339], [-10.41, 10.431, -10.31], [-2.125, 6.452, -10.29], [2.132, 6.033, -10.291], [-10.382, 14.527, -10.012], [-2.083, 10.424, -10.002], [-8.297, 10.393, -8.733], [0.004, 6.241, -8.682], [-4.083, 6.212, -8.58], [-0.065, 2.114, -8.582], [-8.23, 14.541, -8.575], [-4.239, 10.403, -8.577], [-4.173, 12.509, -7.277], [-8.282, 12.434, -7.277], [0.04, 8.267, -7.254], [-4.156, 8.317, -7.228], [0.009, 0.008, -7.228], [-0.032, 4.216, -7.254], [-6.228, 12.468, -5.913], [-10.364, 12.47, -5.924], [-2.055, 8.312, -5.926], [-6.249, 8.308, -5.923], [2.063, 4.156, -5.926], [-2.074, 4.156, -5.894], [-6.233, 10.389, -4.298], [-6.233, 14.545, -4.298], [-2.078, 6.233, -4.298], [-6.233, 6.233, -4.298], [2.078, 2.078, -4.298], [2.078, 6.233, -4.298], [-4.156, 10.389, -2.695], [-8.311, 10.389, -2.695], [0.0, 6.233, -2.695], [-4.156, 6.233, -2.695], [-8.311, 14.545, -2.695], [0.0, 2.078, -2.695], [-4.156, 12.467, -1.348], [-8.311, 12.467, -1.348], [0.0, 8.311, -1.348], [-4.156, 8.311, -1.348], [0.0, 0.0, -1.348], [0.0, 4.156, -1.348], [-6.233, 12.467, 0.0], [-10.389, 12.467, 0.0], [-2.078, 8.311, 0.0], [-6.233, 8.311, 0.0], [2.078, 4.156, 0.0], [-2.078, 4.156, 0.0], [-6.233, 10.389, 1.603], [-6.233, 14.545, 1.603], [-2.078, 6.233, 1.603], [-6.233, 6.233, 1.603], [2.078, 2.078, 1.603], [2.078, 6.233, 1.603], [-4.156, 10.389, 3.206], [-8.311, 10.389, 3.206], [0.0, 6.233, 3.206], [-4.156, 6.233, 3.206], [-8.311, 14.545, 3.206], [0.0, 2.078, 3.206], [-4.156, 12.467, 4.554], [-8.311, 12.467, 4.554], [0.0, 8.311, 4.554], [-4.156, 8.311, 4.554], [0.0, 0.0, 4.554], [0.0, 4.156, 4.554], [-6.236, 12.463, 5.898], [-10.385, 12.448, 5.891], [-2.069, 8.306, 5.964], [-6.229, 8.295, 5.903], [2.071, 4.153, 5.867], [-2.089, 4.163, 5.966], [2.076, 2.086, 7.429], [-6.244, 14.536, 7.484], [-6.203, 10.381, 7.473], [2.088, 6.18, 7.498], [-2.121, 10.407, 7.554], [-2.088, 6.238, 7.612], [-8.292, 10.381, 9.039], [0.041, 1.85, 9.033], [-8.347, 14.533, 9.077], [-4.206, 6.535, 9.132], [0.042, 5.982, 9.149], [-4.193, 10.583, 9.173], [-8.266, 12.444, 10.323], [-0.18, 3.881, 10.35], [-4.216, 8.562, 10.506], [-12.204, 12.336, 10.509], [-8.373, 8.459, 10.548], [-4.149, 5.83, 11.478], [-0.137, 6.654, 11.508], [-2.285, 4.241, 11.683], [-1.962, 8.344, 11.691], [-6.379, 12.404, 11.85], [-10.09, 12.128, 11.887], [-6.3, 8.347, 12.007], [1.206, 3.005, 12.202], [3.025, 5.166, 12.211], [-8.731, 8.859, 13.44], [-0.425, 4.601, 13.407], [-3.682, 7.757, 13.431], [-9.728, 13.988, 13.497], [-7.83, 16.127, 13.494], [-5.882, 5.916, 13.494], [-6.58, 10.643, 13.517], [1.52, 6.731, 13.51], [-3.133, 5.229, 14.022], [-1.091, 7.288, 14.022], [-7.262, 13.416, 14.103], [-9.302, 11.254, 14.126], [0.026, 2.01, 14.193], [2.083, 4.111, 14.253], [-4.173, 10.358, 14.296], [-6.22, 8.263, 14.403], [-1.308, 5.463, 14.927], [-4.938, 4.933, 14.934], [-7.485, 11.621, 14.985], [-6.954, 15.247, 14.996], [-3.9, 12.183, 15.091], [1.859, 2.27, 15.076], [-4.38, 8.539, 15.091], [-1.788, 1.796, 15.088], [-1.49, 3.649, 15.852], [-8.765, 15.064, 15.895], [0.523, 5.746, 15.88], [-2.559, 8.862, 15.888], [-5.689, 11.972, 15.919], [-10.798, 12.932, 15.911], [-4.577, 6.716, 15.916], [-7.731, 9.854, 15.935], [0.011, 8.214, 16.573], [-2.124, 6.195, 16.595], [-8.348, 12.417, 16.632], [-6.222, 14.437, 16.659], [1.007, 3.057, 16.681], [3.12, 5.098, 16.688], [-3.109, 11.333, 16.724], [-5.219, 9.296, 16.738], [-1.786, 8.001, 17.505], [-4.935, 11.131, 17.562], [-8.034, 14.226, 17.536], [1.297, 4.894, 17.53], [-2.338, 4.38, 17.493], [-5.427, 7.466, 17.564], [-8.569, 10.616, 17.548], [0.801, 1.24, 17.54], [-0.526, 4.583, 18.378], [-3.612, 7.687, 18.414], [-6.755, 10.817, 18.417], [-9.86, 13.928, 18.419], [1.518, 6.708, 18.392], [-1.584, 9.802, 18.406], [-4.715, 12.938, 18.424], [-7.831, 16.046, 18.404], [-0.955, 7.234, 19.14], [-4.085, 10.35, 19.182], [-7.199, 13.478, 19.168], [2.138, 4.126, 19.168], [-3.091, 5.209, 19.137], [-6.199, 8.312, 19.187], [-9.333, 11.458, 19.164], [0.025, 2.089, 19.17], [-1.285, 5.417, 20.022], [-4.383, 8.517, 20.048], [-7.519, 11.659, 20.035], [1.836, 2.302, 20.048], [-0.749, 9.037, 20.036], [-3.872, 12.165, 20.045], [-6.999, 15.295, 20.041], [2.352, 5.939, 20.034], [0.54, 5.723, 20.907], [-2.565, 8.838, 20.916], [-5.688, 11.954, 20.907], [-8.809, 15.093, 20.925], [-1.497, 3.609, 20.903], [-4.589, 6.706, 20.922], [-7.723, 9.841, 20.899], [-10.836, 12.96, 20.93], [-2.121, 6.182, 21.664], [-5.225, 9.285, 21.672], [-8.351, 12.432, 21.66], [0.998, 3.064, 21.685], [-0.0, 8.209, 21.68], [-3.105, 11.322, 21.67], [-6.235, 14.458, 21.667], [3.126, 5.106, 21.673], [-1.82, 8.002, 22.552], [-4.915, 11.105, 22.53], [-8.039, 14.256, 22.556], [1.311, 4.885, 22.54], [-2.339, 4.375, 22.544], [-5.43, 7.468, 22.543], [-8.57, 10.612, 22.512], [0.796, 1.252, 22.564]]}, "structure_relaxed_in_r2scan": {"lattice_angstrom": [[4.156, 4.156, 0.0], [-12.467, 12.467, 0.0], [2.586, 1.508, 40.008]], "species": ["V", "V", "V", "V", "V", "V", "V", "V", "V", "V", "V", "V", "V", "V", "V", "V", "C", "C", "C", "C", "C", "C", "C", "C", "V", "V", "V", "V", "V", "V", "V", "V", "V", "V", "V", "V", "V", "V", "V", "V", "As", "As", "As", "As", "As", "As", "As", "In", "In", "In", "In", "In", "In", "As", "As", "As", "As", "As", "As", "Al", "Al", "Al", "Al", "Al", "Al", "As", "As", "As", "As", "As", "As", "In", "In", "In", "In", "In", "In", "As", "As", "As", "As", "As", "As", "Al", "Al", "Al", "Al", "Al", "Al", "As", "As", "As", "As", "As", "As", "In", "In", "In", "In", "In", "In", "As", "As", "As", "As", "As", "As", "Al", "Al", "Al", "Al", "Al", "Al", "As", "As", "As", "As", "As", "As", "In", "In", "In", "In", "In", "In", "As", "As", "As", "As", "As", "As", "Al", "Al", "Al", "Al", "Al", "Al", "Al", "As", "As", "As", "As", "As", "As", "As", "V", "V", "V", "V", "V", "V", "V", "V", "V", "V", "V", "V", "V", "V", "V", "V", "C", "C", "C", "C", "C", "C", "C", "C", "V", "V", "V", "V", "V", "V", "V", "V", "V", "V", "V", "V", "V", "V", "V", "V", "C", "C", "C", "C", "C", "C", "C", "C", "V", "V", "V", "V", "V", "V", "V", "V", "V", "V", "V", "V", "V", "V", "V", "V", "C", "C", "C", "C", "C", "C", "C", "C", "V", "V", "V", "V", "V", "V", "V", "V", "V", "V", "V", "V", "V", "V", "V", "V", "C", "C", "C", "C", "C", "C", "C", "C"], "cartesian_positions_angstrom": [[-5.173, 13.477, -16.686], [-7.314, 11.434, -16.689], [-1.079, 5.211, -16.691], [1.042, 7.229, -16.69], [-8.289, 16.604, -16.606], [-4.215, 8.305, -16.618], [-2.062, 10.315, -16.575], [2.041, 2.116, -16.564], [-7.773, 14.154, -15.919], [-4.669, 10.991, -15.919], [-0.416, 2.615, -15.907], [-1.578, 7.867, -15.898], [-9.743, 12.005, -15.848], [-6.656, 8.833, -15.872], [-3.552, 5.746, -15.878], [1.633, 4.802, -15.828], [-0.216, 4.437, -15.102], [-3.924, 3.902, -15.097], [-10.128, 10.194, -15.052], [-6.496, 10.622, -15.035], [-7.075, 7.043, -14.944], [-0.718, 0.836, -14.918], [-3.41, 7.511, -14.94], [-9.546, 13.766, -14.907], [-6.261, 12.491, -14.396], [-8.32, 10.435, -14.267], [-2.069, 4.141, -14.331], [0.005, 6.246, -14.23], [-3.312, 9.36, -14.153], [-9.175, 15.612, -14.139], [-5.269, 7.289, -14.082], [-11.357, 13.518, -14.029], [-3.984, 12.011, -13.458], [-8.482, 12.948, -13.429], [0.609, 3.432, -13.606], [-4.79, 4.86, -13.594], [-1.603, 1.748, -13.371], [-2.552, 6.599, -13.4], [-6.897, 15.093, -13.474], [-5.608, 9.898, -13.434], [-0.853, 4.878, -12.233], [-3.283, 3.476, -12.222], [-6.18, 12.458, -11.981], [-2.484, 8.708, -11.951], [2.492, 3.752, -11.935], [-6.34, 8.156, -11.824], [-10.249, 12.584, -11.785], [-6.188, 10.356, -10.297], [-10.44, 10.384, -10.278], [-2.162, 6.419, -10.391], [2.146, 6.049, -10.382], [-10.401, 14.502, -9.998], [-2.072, 10.424, -10.005], [-8.308, 10.384, -8.689], [-0.007, 6.234, -8.745], [-4.073, 6.214, -8.57], [-0.09, 2.094, -8.567], [-8.255, 14.533, -8.526], [-4.218, 10.393, -8.537], [-4.167, 12.498, -7.259], [-8.295, 12.427, -7.255], [0.038, 8.248, -7.285], [-4.145, 8.302, -7.219], [-0.009, 0.007, -7.215], [-0.04, 4.218, -7.285], [-6.23, 12.466, -5.894], [-10.378, 12.467, -5.902], [-2.044, 8.307, -5.914], [-6.242, 8.309, -5.903], [2.044, 4.16, -5.914], [-2.078, 4.155, -5.896], [-6.233, 10.389, -4.298], [-6.233, 14.545, -4.298], [-2.078, 6.233, -4.298], [-6.233, 6.233, -4.298], [2.078, 2.078, -4.298], [2.078, 6.233, -4.298], [-4.156, 10.389, -2.695], [-8.311, 10.389, -2.695], [0.0, 6.233, -2.695], [-4.156, 6.233, -2.695], [-8.311, 14.545, -2.695], [0.0, 2.078, -2.695], [-4.156, 12.467, -1.348], [-8.311, 12.467, -1.348], [0.0, 8.311, -1.348], [-4.156, 8.311, -1.348], [0.0, 0.0, -1.348], [0.0, 4.156, -1.348], [-6.233, 12.467, 0.0], [-10.389, 12.467, 0.0], [-2.078, 8.311, 0.0], [-6.233, 8.311, 0.0], [2.078, 4.156, 0.0], [-2.078, 4.156, 0.0], [-6.233, 10.389, 1.603], [-6.233, 14.545, 1.603], [-2.078, 6.233, 1.603], [-6.233, 6.233, 1.603], [2.078, 2.078, 1.603], [2.078, 6.233, 1.603], [-4.156, 10.389, 3.206], [-8.311, 10.389, 3.206], [0.0, 6.233, 3.206], [-4.156, 6.233, 3.206], [-8.311, 14.545, 3.206], [0.0, 2.078, 3.206], [-4.156, 12.467, 4.554], [-8.311, 12.467, 4.554], [0.0, 8.311, 4.554], [-4.156, 8.311, 4.554], [0.0, 0.0, 4.554], [0.0, 4.156, 4.554], [-6.234, 12.475, 5.885], [-10.388, 12.465, 5.893], [-2.066, 8.302, 5.944], [-6.226, 8.302, 5.889], [2.074, 4.147, 5.874], [-2.085, 4.144, 5.953], [2.076, 2.088, 7.477], [-6.245, 14.543, 7.492], [-6.195, 10.39, 7.467], [2.106, 6.172, 7.526], [-2.109, 10.406, 7.537], [-2.063, 6.224, 7.594], [-8.28, 10.422, 9.022], [0.039, 1.848, 9.099], [-8.329, 14.538, 9.106], [-4.183, 6.544, 9.092], [0.041, 5.946, 9.146], [-4.173, 10.624, 9.137], [-8.238, 12.455, 10.367], [-0.148, 3.882, 10.443], [-4.192, 8.586, 10.446], [-12.21, 12.322, 10.585], [-8.297, 8.501, 10.538], [-4.156, 5.849, 11.443], [-0.147, 6.651, 11.497], [-2.307, 4.227, 11.705], [-1.985, 8.361, 11.669], [-6.286, 12.338, 11.816], [-10.061, 12.037, 11.912], [-6.231, 8.257, 11.991], [1.32, 2.93, 12.242], [2.953, 5.172, 12.268], [-8.844, 8.913, 13.528], [-0.387, 4.553, 13.382], [-3.692, 7.767, 13.445], [-9.69, 13.875, 13.581], [-7.901, 16.062, 13.466], [-5.864, 5.949, 13.445], [-6.689, 10.53, 13.469], [1.445, 6.74, 13.561], [-3.137, 5.273, 14.001], [-1.09, 7.291, 14.028], [-7.242, 13.388, 14.107], [-9.347, 11.253, 14.169], [0.015, 2.029, 14.25], [2.072, 4.102, 14.344], [-4.17, 10.365, 14.317], [-6.25, 8.294, 14.443], [-1.308, 5.461, 14.883], [-4.942, 4.948, 14.89], [-7.503, 11.588, 14.964], [-7.013, 15.226, 14.999], [-3.939, 12.177, 15.108], [1.834, 2.25, 15.102], [-4.386, 8.55, 15.097], [-1.803, 1.796, 15.11], [-1.46, 3.657, 15.816], [-8.8, 15.094, 15.916], [0.512, 5.76, 15.889], [-2.558, 8.916, 15.865], [-5.724, 11.993, 15.94], [-10.835, 12.916, 15.92], [-4.563, 6.726, 15.908], [-7.699, 9.849, 15.958], [0.011, 8.224, 16.544], [-2.121, 6.202, 16.573], [-8.38, 12.427, 16.614], [-6.234, 14.424, 16.661], [0.982, 3.068, 16.691], [3.121, 5.099, 16.699], [-3.114, 11.334, 16.731], [-5.227, 9.316, 16.742], [-1.783, 8.017, 17.465], [-4.938, 11.15, 17.568], [-8.04, 14.234, 17.533], [1.297, 4.906, 17.528], [-2.338, 4.394, 17.454], [-5.425, 7.484, 17.548], [-8.574, 10.638, 17.54], [0.796, 1.249, 17.551], [-0.534, 4.57, 18.341], [-3.61, 7.684, 18.384], [-6.758, 10.804, 18.41], [-9.865, 13.914, 18.407], [1.502, 6.722, 18.361], [-1.614, 9.817, 18.366], [-4.744, 12.957, 18.418], [-7.862, 16.052, 18.401], [-0.939, 7.246, 19.104], [-4.07, 10.361, 19.178], [-7.188, 13.486, 19.169], [2.157, 4.127, 19.154], [-3.098, 5.236, 19.105], [-6.21, 8.349, 19.171], [-9.338, 11.482, 19.166], [0.02, 2.118, 19.165], [-1.297, 5.426, 19.976], [-4.391, 8.521, 20.019], [-7.528, 11.665, 20.024], [1.832, 2.305, 20.034], [-0.764, 9.045, 19.996], [-3.876, 12.175, 20.029], [-7.006, 15.297, 20.034], [2.342, 5.944, 19.998], [0.529, 5.758, 20.846], [-2.571, 8.866, 20.867], [-5.694, 11.977, 20.874], [-8.814, 15.126, 20.908], [-1.481, 3.616, 20.842], [-4.58, 6.712, 20.879], [-7.697, 9.844, 20.878], [-10.822, 12.969, 20.906], [-2.15, 6.192, 21.613], [-5.251, 9.295, 21.643], [-8.367, 12.45, 21.651], [0.971, 3.073, 21.658], [-0.014, 8.189, 21.632], [-3.105, 11.306, 21.644], [-6.234, 14.447, 21.661], [3.127, 5.1, 21.634], [-1.828, 8.011, 22.506], [-4.909, 11.112, 22.493], [-8.036, 14.284, 22.546], [1.307, 4.907, 22.468], [-2.346, 4.39, 22.466], [-5.422, 7.478, 22.508], [-8.564, 10.627, 22.482], [0.791, 1.273, 22.544]]}}, {"contact_face": "(110)", "contact_strains_percent": [1.0, -6.3], "area_angstrom2": 103.6, "formula": "C36Al23As54In24V84", "electron_barrier_eV": 0.57, "hole_barrier_eV": 0.79, "interface_energy_J_per_m2": 1.05, "rough_electron_barriers_at_the_semiconductors_upper_and_lower_faces_from_the_field_in_its_middle_eV": [0.42, 0.72], "k_mesh": [4, 2, 1], "largest_force_eV_per_angstrom": 0.053, "relaxation_settled": true, "thickest_mixed_layer_angstrom": 0.0, "contact_atoms": 120, "contact_atoms_over_3.6_angstrom_from_the_semiconductors": 60, "structure_from_the_learned_potential": {"lattice_angstrom": [[8.311, 0.0, 0.0], [0.0, 12.467, 0.0], [-3.994, 1.021, 36.71]], "species": ["V", "V", "V", "V", "V", "V", "C", "C", "C", "C", "C", "C", "V", "C", "V", "C", "C", "C", "V", "V", "C", "V", "C", "V", "V", "V", "V", "V", "V", "V", "V", "V", "V", "V", "V", "V", "As", "As", "As", "As", "As", "As", "In", "In", "In", "In", "In", "In", "As", "As", "As", "As", "As", "As", "Al", "Al", "Al", "Al", "Al", "Al", "As", "As", "As", "As", "As", "As", "In", "In", "In", "In", "In", "In", "As", "As", "As", "As", "As", "As", "Al", "Al", "Al", "Al", "Al", "Al", "As", "As", "As", "As", "As", "As", "In", "In", "In", "In", "In", "In", "As", "As", "As", "As", "As", "As", "Al", "Al", "Al", "Al", "Al", "Al", "As", "As", "As", "As", "As", "As", "In", "In", "In", "In", "In", "In", "As", "As", "As", "As", "As", "As", "Al", "Al", "Al", "Al", "Al", "As", "As", "As", "As", "As", "As", "V", "V", "V", "V", "V", "V", "V", "V", "V", "V", "V", "V", "V", "C", "C", "V", "C", "C", "C", "V", "C", "V", "V", "V", "C", "C", "C", "C", "C", "C", "V", "V", "V", "V", "V", "V", "V", "V", "V", "V", "V", "V", "V", "V", "V", "V", "V", "V", "V", "V", "V", "V", "V", "V", "C", "C", "C", "C", "C", "C", "C", "C", "C", "C", "C", "C", "V", "V", "V", "V", "V", "V", "V", "V", "V", "V", "V", "V", "V", "V", "V", "V", "V", "V"], "cartesian_positions_angstrom": [[2.804, 2.81, -15.473], [5.585, 11.102, -15.48], [6.602, 3.388, -15.468], [1.085, 11.703, -15.496], [8.333, 6.94, -15.457], [3.815, 7.555, -15.442], [1.982, 0.989, -15.451], [7.489, 11.35, -15.45], [4.725, 9.3, -15.434], [7.466, 5.149, -15.414], [4.699, 3.05, -15.408], [1.918, 7.196, -15.395], [7.153, 0.63, -14.543], [8.028, 2.407, -14.505], [4.357, 4.776, -14.452], [2.484, 10.712, -14.515], [5.264, 0.352, -14.498], [8.009, 8.672, -14.477], [1.593, 8.934, -14.476], [0.57, 4.159, -14.482], [2.467, 4.526, -14.455], [3.371, 12.452, -14.47], [5.198, 6.572, -14.443], [6.107, 8.311, -14.448], [4.902, 2.128, -13.616], [7.676, 10.476, -13.651], [1.308, 1.537, -13.646], [4.025, 9.799, -13.625], [2.097, 6.313, -13.545], [6.74, 5.672, -13.566], [7.168, 2.728, -12.728], [1.73, 11.151, -12.721], [8.058, 7.673, -12.718], [5.519, 12.031, -12.62], [4.395, 7.108, -12.691], [2.591, 3.636, -12.606], [8.029, 0.12, -12.236], [5.078, 4.181, -12.092], [0.311, 4.875, -12.153], [2.264, 8.519, -12.084], [3.224, 0.808, -12.092], [5.987, 9.298, -12.082], [2.412, 5.74, -10.439], [6.372, 6.458, -10.486], [6.1, 1.691, -10.337], [1.936, 10.673, -10.072], [2.151, 2.555, -10.054], [6.008, 11.058, -9.946], [0.174, 6.228, -8.824], [4.342, 6.252, -8.689], [8.149, 10.392, -8.538], [-0.044, 2.041, -8.688], [4.211, 2.044, -8.511], [3.986, 10.383, -8.456], [-0.026, 0.019, -7.232], [8.338, 4.162, -7.358], [8.298, 8.246, -7.312], [4.093, -0.002, -7.147], [4.274, 4.171, -7.256], [4.135, 8.267, -7.24], [6.213, 0.006, -5.878], [6.323, 4.172, -5.906], [6.233, 8.287, -5.921], [2.019, 0.012, -5.857], [2.122, 4.17, -5.97], [2.046, 8.29, -5.917], [6.233, 10.389, -4.298], [6.233, 2.078, -4.298], [6.233, 6.233, -4.298], [2.078, 10.389, -4.298], [2.078, 2.078, -4.298], [2.078, 6.233, -4.298], [0.0, 10.389, -2.695], [0.0, 2.078, -2.695], [0.0, 6.233, -2.695], [4.156, 10.389, -2.695], [4.156, 2.078, -2.695], [4.156, 6.233, -2.695], [0.0, 0.0, -1.348], [8.311, 4.156, -1.348], [8.311, 8.311, -1.348], [4.156, 0.0, -1.348], [4.156, 4.156, -1.348], [4.156, 8.311, -1.348], [6.233, 0.0, 0.0], [6.233, 4.156, 0.0], [6.233, 8.311, 0.0], [2.078, 0.0, 0.0], [2.078, 4.156, 0.0], [2.078, 8.311, 0.0], [6.233, 10.389, 1.603], [6.233, 2.078, 1.603], [6.233, 6.233, 1.603], [2.078, 10.389, 1.603], [2.078, 2.078, 1.603], [2.078, 6.233, 1.603], [0.0, 10.389, 3.206], [0.0, 2.078, 3.206], [0.0, 6.233, 3.206], [4.156, 10.389, 3.206], [4.156, 2.078, 3.206], [4.156, 6.233, 3.206], [0.0, 0.0, 4.554], [8.311, 4.156, 4.554], [8.311, 8.311, 4.554], [4.156, 0.0, 4.554], [4.156, 4.156, 4.554], [4.156, 8.311, 4.554], [6.216, 0.035, 5.928], [6.241, 4.088, 5.919], [6.227, 8.326, 5.881], [2.036, 0.058, 5.952], [2.134, 4.123, 5.962], [2.079, 8.325, 5.878], [2.371, 6.273, 7.468], [6.356, 6.219, 7.423], [1.666, 10.388, 7.435], [5.904, 10.408, 7.455], [6.295, 2.065, 7.629], [2.27, 2.093, 7.669], [3.713, 10.325, 9.007], [7.861, 10.122, 9.157], [0.118, 1.996, 9.246], [4.326, 1.984, 9.355], [4.439, 6.137, 9.25], [0.243, 6.124, 8.943], [3.564, 8.176, 10.262], [7.484, 7.812, 10.437], [0.352, 12.169, 10.371], [4.09, 12.278, 10.472], [0.878, 4.188, 10.41], [3.91, 4.433, 11.741], [6.607, 0.312, 11.641], [1.335, 8.559, 11.63], [7.385, 5.195, 11.826], [5.001, 9.434, 11.799], [2.045, 1.055, 11.782], [5.303, 6.649, 12.075], [8.149, 2.461, 12.171], [2.613, 10.83, 12.223], [7.492, 10.171, 12.168], [4.53, 1.939, 12.172], [1.91, 6.014, 12.285], [7.835, 7.374, 13.142], [2.176, 3.234, 13.125], [3.242, 8.022, 13.179], [4.978, 11.564, 13.142], [5.853, 3.83, 13.214], [0.368, 12.149, 13.159], [6.581, 1.204, 13.975], [4.767, 7.1, 14.012], [7.504, 9.175, 13.976], [3.809, 5.39, 14.058], [4.67, 0.885, 13.994], [1.902, 5.018, 14.032], [7.454, 2.948, 14.023], [1.1, 9.496, 13.98], [1.938, 11.263, 14.055], [0.008, 4.728, 14.079], [5.619, 8.886, 14.071], [2.792, 0.583, 14.071], [8.008, 6.494, 14.966], [2.443, 2.338, 14.958], [5.251, 10.646, 14.951], [2.474, 8.527, 14.989], [5.195, 4.377, 15.015], [7.964, 0.217, 14.98], [0.544, 1.965, 15.004], [1.592, 6.742, 15.02], [7.148, 10.876, 15.003], [6.115, 6.118, 15.024], [3.349, 10.287, 15.034], [4.342, 2.572, 15.03], [7.69, 8.263, 15.838], [2.116, 4.097, 15.839], [4.907, -0.057, 15.834], [3.979, 7.598, 15.859], [6.719, 3.444, 15.867], [1.177, 11.76, 15.859], [8.129, 5.493, 16.783], [2.582, 1.33, 16.77], [5.372, 9.642, 16.77], [4.418, 4.853, 16.806], [7.183, 0.693, 16.785], [1.654, 8.999, 16.791], [5.988, 6.969, 17.633], [0.443, 2.815, 17.626], [3.219, 11.119, 17.618], [7.737, 10.505, 17.632], [2.191, 6.355, 17.639], [4.961, 2.198, 17.635], [6.881, 8.715, 17.657], [1.332, 4.564, 17.661], [4.107, 0.403, 17.643], [4.088, 6.621, 17.68], [6.857, 2.464, 17.669], [1.322, 10.769, 17.668], [1.858, 8.078, 18.602], [4.627, 3.929, 18.598], [7.402, 12.235, 18.584], [7.38, 5.991, 18.613], [1.839, 1.831, 18.596], [4.615, 10.138, 18.595], [6.524, 4.198, 18.624], [0.988, 0.034, 18.614], [3.754, 8.347, 18.628], [-0.04, 7.737, 18.639], [2.728, 3.581, 18.63], [5.505, 11.888, 18.621], [1.527, 9.848, 19.476], [4.294, 5.7, 19.484], [7.08, 1.54, 19.461], [6.125, 9.214, 19.488], [0.582, 5.063, 19.492], [3.354, 0.898, 19.462], [1.961, 7.097, 20.426], [4.769, 2.93, 20.386], [7.53, 11.232, 20.384], [6.587, 6.468, 20.435], [1.048, 2.306, 20.412], [3.812, 10.592, 20.407]]}, "structure_relaxed_in_r2scan": {"lattice_angstrom": [[8.311, 0.0, 0.0], [0.0, 12.467, 0.0], [-4.014, 1.015, 36.68]], "species": ["V", "V", "V", "V", "V", "V", "C", "C", "C", "C", "C", "C", "V", "C", "V", "C", "C", "C", "V", "V", "C", "V", "C", "V", "V", "V", "V", "V", "V", "V", "V", "V", "V", "V", "V", "V", "As", "As", "As", "As", "As", "As", "In", "In", "In", "In", "In", "In", "As", "As", "As", "As", "As", "As", "Al", "Al", "Al", "Al", "Al", "Al", "As", "As", "As", "As", "As", "As", "In", "In", "In", "In", "In", "In", "As", "As", "As", "As", "As", "As", "Al", "Al", "Al", "Al", "Al", "Al", "As", "As", "As", "As", "As", "As", "In", "In", "In", "In", "In", "In", "As", "As", "As", "As", "As", "As", "Al", "Al", "Al", "Al", "Al", "Al", "As", "As", "As", "As", "As", "As", "In", "In", "In", "In", "In", "In", "As", "As", "As", "As", "As", "As", "Al", "Al", "Al", "Al", "Al", "As", "As", "As", "As", "As", "As", "V", "V", "V", "V", "V", "V", "V", "V", "V", "V", "V", "V", "V", "C", "C", "V", "C", "C", "C", "V", "C", "V", "V", "V", "C", "C", "C", "C", "C", "C", "V", "V", "V", "V", "V", "V", "V", "V", "V", "V", "V", "V", "V", "V", "V", "V", "V", "V", "V", "V", "V", "V", "V", "V", "C", "C", "C", "C", "C", "C", "C", "C", "C", "C", "C", "C", "V", "V", "V", "V", "V", "V", "V", "V", "V", "V", "V", "V", "V", "V", "V", "V", "V", "V"], "cartesian_positions_angstrom": [[2.81, 2.816, -15.457], [5.594, 11.108, -15.465], [6.605, 3.404, -15.432], [1.081, 11.721, -15.445], [8.32, 6.968, -15.418], [3.812, 7.561, -15.376], [1.953, 1.012, -15.433], [7.489, 11.359, -15.42], [4.707, 9.317, -15.4], [7.447, 5.174, -15.385], [4.701, 3.056, -15.384], [1.903, 7.2, -15.358], [7.166, 0.649, -14.53], [8.021, 2.432, -14.481], [4.37, 4.785, -14.417], [2.483, 10.729, -14.489], [5.283, 0.363, -14.472], [8.023, 8.713, -14.439], [1.603, 8.947, -14.439], [0.589, 4.169, -14.503], [2.485, 4.54, -14.432], [3.389, 12.474, -14.507], [5.202, 6.586, -14.399], [6.122, 8.321, -14.424], [4.9, 2.125, -13.612], [7.645, 10.499, -13.606], [1.265, 1.541, -13.643], [4.016, 9.814, -13.599], [2.07, 6.298, -13.529], [6.722, 5.677, -13.574], [7.162, 2.768, -12.69], [1.775, 11.277, -12.71], [7.906, 7.677, -12.69], [5.521, 11.908, -12.65], [4.226, 7.172, -12.743], [2.572, 3.547, -12.63], [8.022, 0.148, -12.221], [5.069, 4.159, -12.058], [0.298, 4.841, -12.152], [2.158, 8.573, -12.04], [3.223, 0.87, -12.121], [5.973, 9.322, -12.075], [2.45, 5.787, -10.509], [6.361, 6.463, -10.46], [6.062, 1.64, -10.368], [1.989, 10.723, -10.082], [2.055, 2.597, -10.062], [6.068, 11.056, -9.919], [0.197, 6.22, -8.831], [4.339, 6.238, -8.692], [8.208, 10.391, -8.527], [-0.106, 2.035, -8.666], [4.161, 2.034, -8.552], [4.02, 10.377, -8.457], [-0.023, 0.016, -7.22], [8.325, 4.171, -7.358], [8.325, 8.225, -7.318], [4.093, -0.0, -7.16], [4.26, 4.155, -7.274], [4.155, 8.255, -7.237], [6.207, 0.005, -5.874], [6.305, 4.168, -5.901], [6.255, 8.288, -5.917], [2.025, 0.01, -5.85], [2.113, 4.161, -5.959], [2.065, 8.293, -5.908], [6.233, 10.389, -4.298], [6.233, 2.078, -4.298], [6.233, 6.233, -4.298], [2.078, 10.389, -4.298], [2.078, 2.078, -4.298], [2.078, 6.233, -4.298], [0.0, 10.389, -2.695], [0.0, 2.078, -2.695], [0.0, 6.233, -2.695], [4.156, 10.389, -2.695], [4.156, 2.078, -2.695], [4.156, 6.233, -2.695], [0.0, 0.0, -1.348], [8.311, 4.156, -1.348], [8.311, 8.311, -1.348], [4.156, 0.0, -1.348], [4.156, 4.156, -1.348], [4.156, 8.311, -1.348], [6.233, 0.0, 0.0], [6.233, 4.156, 0.0], [6.233, 8.311, 0.0], [2.078, 0.0, 0.0], [2.078, 4.156, 0.0], [2.078, 8.311, 0.0], [6.233, 10.389, 1.603], [6.233, 2.078, 1.603], [6.233, 6.233, 1.603], [2.078, 10.389, 1.603], [2.078, 2.078, 1.603], [2.078, 6.233, 1.603], [0.0, 10.389, 3.206], [0.0, 2.078, 3.206], [0.0, 6.233, 3.206], [4.156, 10.389, 3.206], [4.156, 2.078, 3.206], [4.156, 6.233, 3.206], [0.0, 0.0, 4.554], [8.311, 4.156, 4.554], [8.311, 8.311, 4.554], [4.156, 0.0, 4.554], [4.156, 4.156, 4.554], [4.156, 8.311, 4.554], [6.216, 0.017, 5.924], [6.243, 4.083, 5.918], [6.231, 8.314, 5.883], [2.038, 0.05, 5.943], [2.138, 4.125, 5.967], [2.079, 8.316, 5.879], [2.43, 6.272, 7.489], [6.409, 6.2, 7.439], [1.653, 10.381, 7.438], [5.893, 10.392, 7.472], [6.299, 2.046, 7.623], [2.282, 2.073, 7.67], [3.694, 10.305, 9.016], [7.862, 10.116, 9.166], [0.115, 1.971, 9.218], [4.341, 1.996, 9.348], [4.502, 6.171, 9.271], [0.308, 6.083, 8.972], [3.546, 8.18, 10.311], [7.505, 7.817, 10.41], [0.312, 12.202, 10.387], [4.144, 12.294, 10.449], [0.885, 4.128, 10.452], [3.895, 4.456, 11.709], [6.586, 0.305, 11.656], [1.336, 8.61, 11.647], [7.394, 5.206, 11.824], [5.044, 9.445, 11.787], [2.048, 1.058, 11.766], [5.367, 6.698, 12.048], [8.102, 2.443, 12.14], [2.7, 10.858, 12.232], [7.59, 10.212, 12.171], [4.558, 2.011, 12.207], [1.938, 6.108, 12.291], [7.836, 7.385, 13.128], [2.191, 3.228, 13.122], [3.237, 8.042, 13.191], [4.968, 11.557, 13.142], [5.846, 3.872, 13.208], [0.366, 12.162, 13.169], [6.57, 1.224, 13.998], [4.763, 7.108, 13.989], [7.496, 9.184, 13.963], [3.799, 5.407, 14.052], [4.666, 0.892, 13.972], [1.899, 5.017, 13.999], [7.439, 2.967, 14.005], [1.085, 9.503, 14.022], [1.926, 11.263, 14.04], [0.008, 4.736, 14.056], [5.617, 8.897, 14.06], [2.79, 0.578, 14.051], [8.014, 6.505, 14.946], [2.444, 2.344, 14.938], [5.254, 10.656, 14.944], [2.497, 8.531, 14.993], [5.208, 4.392, 15.008], [7.984, 0.228, 14.972], [0.534, 1.977, 14.971], [1.599, 6.742, 15.01], [7.147, 10.892, 14.997], [6.108, 6.129, 14.996], [3.342, 10.3, 15.013], [4.336, 2.592, 15.013], [7.666, 8.274, 15.83], [2.091, 4.104, 15.839], [4.886, -0.041, 15.834], [4.015, 7.616, 15.868], [6.744, 3.454, 15.864], [1.203, 11.772, 15.868], [8.093, 5.489, 16.756], [2.548, 1.329, 16.746], [5.34, 9.642, 16.753], [4.406, 4.873, 16.78], [7.19, 0.71, 16.76], [1.646, 9.014, 16.77], [5.974, 6.967, 17.635], [0.428, 2.812, 17.627], [3.204, 11.114, 17.621], [7.715, 10.521, 17.615], [2.167, 6.374, 17.615], [4.937, 2.214, 17.606], [6.854, 8.722, 17.65], [1.302, 4.573, 17.65], [4.078, 0.409, 17.632], [4.065, 6.632, 17.679], [6.833, 2.469, 17.664], [1.3, 10.772, 17.672], [1.855, 8.098, 18.594], [4.625, 3.947, 18.576], [7.401, 12.249, 18.575], [7.387, 5.999, 18.6], [1.846, 1.837, 18.582], [4.619, 10.148, 18.591], [6.521, 4.202, 18.628], [0.983, 0.035, 18.631], [3.748, 8.35, 18.651], [-0.052, 7.757, 18.627], [2.717, 3.601, 18.609], [5.498, 11.908, 18.6], [1.507, 9.859, 19.496], [4.268, 5.707, 19.495], [7.054, 1.544, 19.466], [6.136, 9.234, 19.499], [0.6, 5.085, 19.496], [3.374, 0.92, 19.463], [1.905, 7.111, 20.41], [4.719, 2.948, 20.36], [7.482, 11.242, 20.379], [6.579, 6.473, 20.408], [1.049, 2.309, 20.384], [3.811, 10.6, 20.398]]}}], "notes_on_the_results": {"notes": ["in cells 1 and 2 the two interfaces together are rich in the semiconductor's anions, as the search could choose among a face's endings and add atoms; a real contact with fewer to draw on could have another barrier", "the search could add or remove atoms at the chemical potentials given, as if from a reservoir, and the interface energy includes what that gained; had the two crystals been their only source, with pure elements left over or the alloy's proportions shifted, the same cells would give 1.97 J/m², or less if those elements reacted in turn", "along (001) this ordered alloy is a stack of pure planes, and the search tried only three of each face's four endings, so which parent compound's layer meets the contact, and a surplus of up to a plane, may come from that limit or from only a slight preference"]}, "run_times": ["structure search with the learned potential PET-MAD, 3 runs (221 to 242 atoms): 946 to 1,459 s each on 16 vCPUs (AMD EPYC).", "r²SCAN relaxation in our DFT code, 2 runs (221 to 241 atoms): 252 to 735 s each on 60 vCPUs (AMD EPYC).", "r²SCAN single point in our DFT code (241 atoms): 510 s on 60 vCPUs (AMD EPYC).", "r²SCAN single point in our DFT code (221 atoms): 182 s on 60 vCPUs (AMD EPYC)."]}